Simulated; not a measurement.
{"formula": "NaLa2OsO6", "space_group": "P2_1/c", "property": "band gap", "method": {"name": "HSE06, without phonons or spin–orbit coupling", "program": "dft", "known_error": "In our one test on a magnet of a 4d or 5d metal HSE06's gap was about 2 eV wider than the measured one, and in 44 magnetic insulators of 3d metals it missed by 0.7 eV on average."}, "notes": ["Whether the gap is direct is judged in the zone of the magnetic cell, which is twice as large as the crystal's primitive cell and folds its bands.", "Excitations within a partly filled d shell can absorb light far below this gap.", "Spin–orbit coupling, which is left out, may change this gap.", "The remaining notes are on the crystal's structure and ground state.", "The magnetic orders were compared without spin–orbit coupling, which is strong on Os, and can change which is lowest.", "r²SCAN can choose the wrong magnetic order, or give one to a crystal that really has none."], "caution": "The crystal's structure or ground state is in some doubt; see the notes after the results.", "values": {"band_gap_eV": 2.58, "gap_type": "direct", "least_direct_gap_eV": 2.58, "band_gap_with_spin_orbit_eV": null}, "structure": {"cell": {"a": 5.619, "b": 5.951, "c": 9.771, "beta": 124.52}, "sites": [["Na", "2a", 0, 0, 0], ["La", "4e", 0.2311, 0.0641, 0.7476], ["Os", "2d", 0.5, 0, 0.5], ["O", "4e", 0.1638, 0.176, 0.4511], ["O", "4e", 0.269, 0.7215, 0.4383], ["O", "4e", 0.3765, 0.0425, 0.269]], "relaxed_in": "r²SCAN", "starting_structure": "a measured one from the Crystallography Open Database"}, "ground_state": {"method": "r²SCAN", "program": "dft", "energy_above_hull_meV_per_atom": 0, "band_gap_eV": 1.36, "band_gap_with_spin_orbit_eV": 1.22, "magnetic_order": "antiferromagnetic"}, "notes_on_the_results": {"notes": ["HSE06 with spin–orbit coupling isn't set up here for magnets. The change that the coupling makes in r²SCAN would leave a gap of 2.44 eV, but what it does to this partly filled shell there needn't hold in HSE06.", "The remaining notes are on the crystal's structure and ground state.", "The ground state's band edges weren't searched for again with spin–orbit coupling, so its gap with that may be too wide."]}, "run_times": {"this_property": ["HSE06 single point with band energies (40 atoms, 16 k-points, bands at 4 k-points, spin-polarised): 70 s on 32 vCPUs (AMD EPYC)."]}}